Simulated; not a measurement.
{"formula": "BaCaTc2O8", "space_group": "P-3m1", "property": "orbital make-up of the electronic states", "method": {"name": "r²SCAN, with Löwdin's projections of the states", "program": "our DFT code", "known_error": "In our tests on 61 crystals, our DFT code and VASP agreed within 0.05 eV on a centre and 1 point on a share nine times in ten, but another choice of orbitals often changes a share by 10 to 60% of itself, and typically moves a centre by 0.1 eV, or by 0.3 for an early metal's d and 0.7 for a metal's p."}, "notes": ["Our DFT code projects the states on free atoms' orbitals, made orthogonal by Löwdin's method, and our own script averages over energy, so counts and shares are approximate.", "A shell's centre is the mean energy of the middle 80% of its filled states, over all its element's atoms, and its marks are the means around their 10% and 90% points. Its count includes its share of the bonds, so a formally empty shell has one too.", "What a shell has below the lowest energy that is counted, as in the 2s bands of N, O and F, is left out, so its count can be short.", "Energies are from the valence-band top, and states are counted down to −12 eV, or −17 for Ba 5p. A shell may have gaps between its marks, so its centre is a mean and needn't be a level. Weight in a distant band can pull a mark far out, and the centre too.", "The shares of the highest filled and the lowest empty state are means over any states that are degenerate with them. Those within 0.3 eV can differ, since a flatter band nearby can outweigh that state.", "The rest of the states lies in shells that aren't named, such as most elements' outer s, or in no orbital, as between the atoms. Most metals' empty p shells aren't projected on, so their neighbours' counts and shares take in part of that weight.", "The empty d shells of Ba and Ca are projected on for the shares, and not for the counts.", "The d shells of Ba and Ca are wide enough to take in part of the neighbours' states, so their weight in the filled states can be too high.", "These states are calculated without spin–orbit coupling, which would split Ba 5p.", "The remaining notes are on the crystal's structure and ground state.", "r²SCAN can choose the wrong magnetic order, or give one to a crystal that really has none."], "caution": "The crystal's structure or ground state is in some doubt; see the notes after the results.", "structure": {"cell": {"a": 5.849, "c": 7.574}, "sites": [["Ba", "1a", 0, 0, 0], ["Ca", "1b", 0, 0, 0.5], ["Tc", "2d", "1/3", "2/3", 0.2211], ["O", "2d", "1/3", "2/3", 0.9903], ["O", "6i", 0.1673, 0.8327, 0.2913]], "relaxed_in": "r²SCAN", "starting_structure": "a calculated one from the Alexandria database"}, "values": {"filled_shells": {"Ba 5p": {"electrons_per_atom": 5.9, "centre_eV": -13.22, "lower_mark_eV": -13.3, "upper_mark_eV": -12.6}, "Tc 4d": {"electrons_per_atom": 4.4, "centre_eV": -6.65, "lower_mark_eV": -7.3, "upper_mark_eV": -2.5}, "O 2p": {"electrons_per_atom": 4.8, "centre_eV": -4.87, "lower_mark_eV": -7.0, "upper_mark_eV": -3.5}}, "shares_within_0.3_eV_of_the_valence_band_top_percent": {"Tc 4d": 49, "O 2p": 46, "Ca 3d": 2, "Ba 5d": 1, "the rest": 3}, "shares_within_0.3_eV_of_the_conduction_band_bottom_percent": {"Tc 4d": 51, "O 2p": 43, "Ca 3d": 2, "Ba 5d": 1, "the rest": 3}, "shares_of_the_highest_filled_state_percent": {"Tc 4d": 48, "O 2p": 48, "Ca 3d": 1, "Ba 5d": 1, "the rest": 3}, "shares_of_the_lowest_empty_state_percent": {"Tc 4d": 52, "O 2p": 39, "Ca 3d": 4, "Ba 5d": 3, "the rest": 1}}, "ground_state": {"method": "r²SCAN", "program": "our DFT code", "energy_above_hull_meV_per_atom": 81, "magnetic_order": "antiferromagnetic", "kind_of_order_is_decided_in_this_method": false}, "notes_on_the_results": {"notes": ["The highest energy at which Ba 5p holds most of the states is −13.08 eV, and the next band begins 5.35 eV above that.", "The remaining notes are on the crystal's structure and ground state.", "A distortion to a lower symmetry strains the crystal by up to 2.3% and shifts atoms by up to 0.08 Å, which is averaged out in the structure that is given.", "Without a U, the gap in r²SCAN of a compound with moments on an open d shell can be several times too narrow."]}, "run_times": {"this_property": ["Our DFT code, r²SCAN single point with density of states, 2 runs (24 atoms, 6×6×6 k-mesh, 11×11×11 k-mesh for the density of states, spin-polarised): 19 to 20 min each on 16 vCPUs (Intel Xeon).", "Of these, the runs added for the analysis of the shells (methods run: r²SCAN) used 5.4 vCPU-hours.", "Of these, the runs added for the analysis of the band edges (methods run: r²SCAN) used 5.0 vCPU-hours.", "A calculation may also rest on runs that weren't added for it."]}}